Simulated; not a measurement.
{"material": "amorphous SiO₂/largely crystalline HfO₂ with an oxide layer of 75% Pb and 25% Sc", "family": "dipole layers between amorphous silica and largely crystalline hafnia", "design": {"dopant": "Sc", "codopant": "Pb", "share": 75}, "added_cations_1e14_per_cm2": {"Pb": 5.44, "Sc": 1.81}, "method": "Learned potentials made this structure. NEP89 quenched the two films, and PET-MAD relaxed them, and then, with every mass set to 25 u, melted the middle of the stack at 5000 K, held it at 3200 K for 4.5 ps, cooled it to 1400 K in 9 ps and then to 100 K, and relaxed it. r²SCAN at 500 eV (PAW, Γ point, dipole correction) then relaxed it for up to 12 steps, towards 0.12 eV/Å. Atoms tagged 0 stayed where the potentials put them, and those tagged 2 moved as one body. The undoped stacks' and crystalline oxides' values were calculated beforehand in the DFT code, with the same PAW files. A threshold shift is the vacuum step of a blank, which is the same stack with a layer of HfO₂, less this stack's.", "check_against_measurements": "This method missed its check: for six elements, differences between mean shifts were 0.32 V off, where 0.25 was allowed and predicting no change gives 0.44. That supports a large change's direction, and not its size. The other quantities are unchecked. No measured shift was compared for Pb. Measured with Sc alone, in other stacks: −0.05 V for a whole film of its oxide, with fixed charge taken out (Adachi et al., ECS Transactions 11(4), 157, 2007).", "limits": "There is no silicon channel, gate metal or fixed charge, and the layer was put at the interface by hand. The potentials have no explicit long-range electrostatics. PET-MAD's energies favour large dipoles more than r²SCAN's do, so it probably exaggerates differences between layers. The slab's free faces can set its gap. The melt's height is fixed by an assumed volume for each oxide, which the added thickness mostly repeats.", "note": "This is one small glass. Its step scatters from glass to glass by 0.6 to 1.2 V, depending on the layer, so only the mean of many is a prediction. A state's shares are as the DFT code divides it among the atoms, and another division would give other shares.", "zero_of_the_shifts": "The blank only adds HfO₂ to HfO₂, which should shift nothing, yet its vacuum step lies 0.26 ± 0.05 V from that of the stack with no layer, for an unknown cause. So the zero of these shifts is unsure by about that much, and those from the blank were mostly more negative than the measured ones.", "threshold_shift_of_all_cells_V": {"mean": -0.781, "standard_error": 0.069, "cells": 127, "mean_from_the_stack_with_no_layer": -0.507}, "r2SCAN": {"vacuum_step_hafnia_less_silica_eV": -0.15, "slab_gap_eV": 3.737, "highest_filled_state_shares": {"Si": 0.0, "O": 0.82, "Hf": 0.02, "Pb": 0.14, "Sc": 0.01}, "lowest_empty_state_shares": {"Si": 0.01, "O": 0.37, "Hf": 0.02, "Pb": 0.54, "Sc": 0.06}, "threshold_shift_V": -1.682, "largest_force_left_eV_per_angstrom": 0.192, "dopants": {"Pb": {"effective_coordination_number": 2.95, "oxygen_bond_angstrom": 2.285, "share_of_its_oxygens_on_Si": 0.67, "share_of_its_oxygens_on_Hf": 0.33}, "Sc": {"effective_coordination_number": 4.07, "oxygen_bond_angstrom": 2.039, "share_of_its_oxygens_on_Si": 0.14, "share_of_its_oxygens_on_Hf": 0.71}}, "Si_O_Si_bridges": 42, "oxygens_on_one_Si": 12, "O_O_bonds": 0}, "structure_from_the_learned_potentials": {"cell_angstrom": [10.5, 10.5, 30.0], "elements": "Si O O O O Si O Si O O O O O O O O Si O O O O Si Si O Si Si Si Si O O O O O O O O O Si O O O Si Si O O O Si O Si Si Si Si O O Si O O O O O O O Si Si O O Si Si O Si O O Hf O O O Hf O O Hf O Hf Hf Hf O O O Hf Hf Hf O O O O O O O O O O O Hf O Hf Hf O O O Hf Hf O Hf O Hf O O O O O Hf Hf O O O O O Hf O O O O Hf Hf O Hf O O O O O O O Hf Hf Pb Pb Pb O Sc O Pb Pb O O O O O Pb O Sc O", "tags": "11111001100110100000000001110111011111111100100110011011011010110000000121211111112121121212121212212222112111111121222221222111221221112222122211111111111111111", "positions_angstrom": [[2.69, 0.457, 14.203], [5.979, 2.398, 10.41], [9.119, 8.534, 12.921], [4.213, 10.345, 10.823], [2.835, 1.981, 11.221], [8.188, 0.898, 7.116], [1.486, 5.811, 5.467], [2.758, 0.399, 11.283], [10.057, 6.178, 12.161], [5.612, 6.841, 7.463], [10.018, 4.666, 8.726], [8.501, 2.221, 11.378], [8.284, 6.508, 14.277], [2.063, 1.444, 8.087], [8.91, 9.234, 10.475], [3.98, 1.221, 6.138], [5.26, 0.381, 6.709], [0.76, 6.857, 7.782], [5.217, 0.581, 8.309], [10.128, 4.132, 6.22], [8.543, 2.496, 7.442], [6.962, 6.324, 8.262], [1.515, 7.2, 6.376], [6.756, 0.891, 6.304], [4.861, 9.972, 9.418], [0.963, 6.719, 11.499], [10.051, 1.806, 11.398], [7.332, 0.537, 16.833], [9.312, 0.175, 6.142], [1.926, 10.288, 15.45], [4.792, 5.713, 11.682], [2.318, 6.629, 12.386], [3.102, 7.544, 6.59], [2.442, 10.265, 12.738], [4.312, 0.533, 14.365], [0.68, 8.309, 11.312], [6.288, 9.405, 10.006], [1.572, 3.343, 13.363], [1.76, 10.332, 10.137], [10.472, 1.653, 9.802], [6.471, 5.606, 9.657], [6.955, 2.666, 11.642], [1.259, 4.335, 6.18], [4.125, 8.691, 8.724], [1.343, 5.879, 10.122], [7.865, 5.227, 7.396], [2.407, 1.551, 6.456], [6.967, 4.271, 11.982], [8.722, 6.923, 12.83], [0.943, 5.465, 8.603], [9.067, 4.085, 7.475], [7.754, 9.162, 9.392], [6.769, 0.503, 15.319], [0.387, 9.993, 8.006], [9.924, 9.26, 11.709], [6.23, 0.266, 18.036], [1.448, 0.438, 5.761], [10.217, 0.316, 12.085], [2.876, 4.154, 12.724], [7.754, 7.709, 8.695], [0.436, 2.87, 12.251], [8.077, 10.421, 8.461], [6.404, 5.634, 11.303], [3.56, 5.656, 12.828], [0.643, 8.482, 5.823], [5.111, 9.277, 6.384], [0.287, 9.986, 6.383], [4.492, 8.036, 7.268], [2.027, 2.975, 5.723], [0.948, 0.635, 9.007], [1.867, 4.512, 7.683], [7.405, 6.806, 11.816], [8.425, 9.668, 22.995], [0.724, 9.668, 20.668], [4.544, 9.661, 24.481], [6.205, 4.324, 18.81], [10.067, 0.941, 20.401], [5.989, 2.416, 20.334], [8.728, 2.792, 20.842], [2.304, 6.132, 19.092], [8.732, 7.786, 18.84], [4.818, 7.887, 20.397], [0.591, 0.907, 24.092], [2.118, 9.692, 19.225], [7.31, 0.919, 22.712], [7.096, 6.214, 17.001], [7.732, 2.117, 17.073], [5.842, 0.914, 24.105], [7.293, 6.084, 18.999], [3.182, 6.152, 23.001], [3.391, 9.656, 20.877], [1.736, 9.654, 24.519], [3.458, 6.171, 20.828], [4.545, 6.156, 24.482], [3.359, 7.989, 18.937], [1.737, 6.152, 24.519], [8.716, 6.164, 20.822], [6.99, 6.168, 24.533], [1.74, 2.653, 24.518], [1.851, 2.843, 16.995], [4.595, 4.412, 22.517], [0.593, 7.905, 24.096], [4.591, 0.909, 22.52], [0.592, 4.405, 24.095], [2.157, 2.684, 18.988], [8.397, 9.778, 17.081], [4.548, 2.664, 24.474], [0.94, 4.567, 18.685], [7.569, 2.761, 19.043], [10.066, 7.903, 20.421], [3.441, 4.359, 18.996], [4.705, 0.877, 20.419], [3.465, 2.617, 20.868], [10.087, 4.5, 20.339], [9.838, 0.919, 22.508], [3.362, 0.884, 18.898], [9.842, 7.913, 22.512], [4.595, 7.904, 22.523], [9.795, 9.668, 24.466], [5.841, 4.414, 24.107], [8.428, 6.168, 23.0], [6.185, 7.887, 18.876], [7.313, 7.916, 22.715], [6.991, 2.666, 24.527], [6.987, 9.666, 24.524], [8.681, 9.512, 20.861], [4.87, 4.31, 20.387], [5.925, 9.743, 20.555], [2.064, 0.904, 22.704], [9.796, 6.162, 24.474], [8.74, 4.435, 18.82], [8.426, 2.669, 22.996], [3.181, 9.655, 23.002], [0.773, 6.276, 20.502], [7.429, 9.513, 19.166], [0.756, 8.199, 18.509], [9.839, 4.416, 22.511], [2.068, 7.903, 22.711], [7.312, 4.421, 22.716], [2.064, 4.404, 22.706], [0.706, 2.684, 20.425], [9.798, 2.664, 24.468], [5.844, 7.912, 24.11], [3.18, 2.656, 22.997], [0.446, 1.298, 16.24], [5.491, 2.372, 14.991], [8.381, 4.943, 15.75], [2.657, 6.051, 17.029], [1.229, 4.802, 16.465], [10.168, 6.187, 16.558], [6.149, 10.118, 13.287], [4.038, 3.3, 9.987], [0.833, 0.789, 18.658], [8.5, 0.887, 19.219], [4.178, 5.99, 14.25], [2.125, 1.996, 14.107], [5.922, 6.1, 20.577], [4.588, 6.972, 16.193], [6.444, 1.864, 12.98], [9.738, 7.98, 17.129], [0.935, 4.228, 14.546]]}, "structure_after_r2SCAN": {"cell_angstrom": [10.5, 10.5, 30.0], "elements": "Si O O O O Si O Si O O O O O O O O Si O O O O Si Si O Si Si Si Si O O O O O O O O O Si O O O Si Si O O O Si O Si Si Si Si O O Si O O O O O O O Si Si O O Si Si O Si O O Hf O O O Hf O O Hf O Hf Hf Hf O O O Hf Hf Hf O O O O O O O O O O O Hf O Hf Hf O O O Hf Hf O Hf O Hf O O O O O Hf Hf O O O O O Hf O O O O Hf Hf O Hf O O O O O O O Hf Hf Pb Pb Pb O Sc O Pb Pb O O O O O Pb O Sc O", "tags": "11111001100110100000000001110111011111111100100110011011011010110000000121211111112121121212121212212222112111111121222221222111221221112222122211111111111111111", "positions_angstrom": [[2.646, 0.373, 14.018], [5.747, 2.275, 10.774], [9.164, 8.574, 12.918], [4.177, 10.357, 10.79], [2.576, 1.835, 11.203], [8.188, 0.898, 7.116], [1.486, 5.811, 5.467], [2.672, 0.255, 11.235], [10.082, 6.172, 12.197], [5.612, 6.841, 7.463], [10.018, 4.666, 8.726], [8.389, 2.084, 11.249], [8.735, 6.658, 14.523], [2.063, 1.444, 8.087], [8.929, 9.175, 10.453], [3.98, 1.221, 6.138], [5.26, 0.381, 6.709], [0.76, 6.857, 7.782], [5.217, 0.581, 8.309], [10.128, 4.132, 6.22], [8.543, 2.496, 7.442], [6.962, 6.324, 8.262], [1.515, 7.2, 6.376], [6.756, 0.891, 6.304], [4.861, 9.972, 9.418], [0.996, 6.672, 11.522], [9.961, 1.774, 11.29], [7.142, 0.03, 16.665], [9.312, 0.175, 6.142], [2.104, 10.094, 15.304], [4.836, 5.639, 11.645], [2.359, 6.51, 12.397], [3.102, 7.544, 6.59], [2.401, 10.02, 12.639], [4.217, 0.779, 13.93], [0.708, 8.254, 11.313], [6.29, 9.408, 10.006], [1.527, 3.193, 13.106], [1.722, 10.206, 10.055], [10.416, 1.633, 9.713], [6.578, 5.647, 9.717], [6.935, 2.6, 11.79], [1.259, 4.335, 6.18], [4.125, 8.691, 8.724], [1.349, 5.849, 10.125], [7.865, 5.227, 7.396], [2.407, 1.551, 6.456], [7.048, 4.22, 11.993], [8.833, 6.961, 12.958], [0.943, 5.465, 8.603], [9.067, 4.085, 7.475], [7.758, 9.16, 9.389], [6.222, -0.001, 15.344], [0.387, 9.993, 8.006], [9.962, 9.235, 11.671], [6.24, -0.067, 18.081], [1.448, 0.438, 5.761], [10.24, 0.307, 11.987], [2.888, 3.982, 12.453], [7.754, 7.709, 8.695], [0.286, 2.935, 12.051], [8.077, 10.421, 8.461], [6.469, 5.595, 11.365], [3.581, 5.475, 12.762], [0.643, 8.482, 5.823], [5.111, 9.277, 6.384], [0.287, 9.986, 6.383], [4.492, 8.036, 7.268], [2.027, 2.975, 5.723], [0.948, 0.635, 9.007], [1.867, 4.512, 7.683], [7.417, 6.719, 12.098], [8.588, 9.057, 22.644], [0.882, 9.068, 20.317], [4.707, 9.05, 24.13], [6.327, 3.7, 18.486], [10.22, 0.358, 20.068], [6.141, 1.854, 20.123], [8.882, 2.168, 20.502], [2.471, 5.476, 18.81], [8.781, 7.201, 18.484], [4.927, 7.304, 20.07], [0.753, 0.295, 23.741], [2.221, 9.101, 18.837], [7.473, 0.308, 22.36], [7.106, 5.613, 16.68], [7.687, 1.578, 16.742], [6.005, 0.303, 23.754], [7.408, 5.474, 18.686], [3.345, 5.541, 22.65], [3.549, 9.07, 20.493], [1.898, 9.043, 24.168], [3.618, 5.542, 20.503], [4.708, 5.544, 24.131], [3.427, 7.372, 18.615], [1.9, 5.54, 24.168], [8.856, 5.569, 20.455], [7.153, 5.556, 24.182], [1.903, 2.041, 24.167], [1.91, 2.314, 16.671], [4.758, 3.8, 22.166], [0.756, 7.293, 23.745], [4.754, 0.298, 22.169], [0.755, 3.793, 23.744], [2.294, 2.075, 18.692], [8.109, 9.21, 16.786], [4.71, 2.052, 24.123], [1.091, 3.946, 18.429], [7.664, 2.137, 18.775], [10.192, 7.338, 20.016], [3.607, 3.732, 18.638], [4.888, 0.253, 20.008], [3.612, 1.99, 20.491], [10.208, 3.906, 20.001], [10.0, 0.307, 22.157], [3.477, 0.278, 18.523], [10.005, 7.302, 22.161], [4.758, 7.292, 22.172], [9.958, 9.056, 24.115], [6.004, 3.803, 23.756], [8.591, 5.556, 22.649], [6.26, 7.326, 18.535], [7.476, 7.304, 22.364], [7.153, 2.054, 24.176], [7.15, 9.054, 24.173], [8.835, 8.926, 20.504], [5.015, 3.69, 20.063], [6.081, 9.1, 20.322], [2.227, 0.293, 22.353], [9.959, 5.551, 24.122], [8.847, 3.801, 18.497], [8.589, 2.057, 22.645], [3.344, 9.044, 22.651], [0.902, 5.743, 20.117], [7.537, 8.933, 18.9], [0.719, 7.806, 18.03], [10.002, 3.805, 22.16], [2.231, 7.291, 22.36], [7.475, 3.81, 22.365], [2.227, 3.792, 22.354], [0.856, 2.092, 20.134], [9.961, 2.053, 24.117], [6.006, 7.3, 23.758], [3.343, 2.044, 22.646], [0.404, 0.784, 16.106], [5.478, 2.22, 15.183], [8.456, 4.546, 15.326], [2.764, 5.506, 16.774], [1.322, 4.273, 16.242], [10.165, 5.48, 16.488], [6.005, 10.15, 13.108], [3.884, 3.257, 10.19], [0.965, 0.262, 18.338], [8.695, 0.29, 18.828], [4.234, 5.568, 14.194], [1.816, 1.775, 13.852], [6.061, 5.508, 20.226], [4.708, 6.584, 16.118], [6.701, 1.869, 13.239], [9.659, 7.326, 16.687], [1.022, 4.161, 14.272]]}, "run_times": ["melt and quench of 2 cells with the learned potential PET-MAD, 64 runs (161 atoms): 2,574 to 8,389 s each on 4 vCPUs (AMD EPYC, Intel Xeon).", "r²SCAN relaxation, 128 runs (161 atoms): 114 to 1,259 s each on 16 vCPUs (AMD EPYC, Intel Xeon).", "HSE06 single point, 4 runs (161 atoms): 429 to 962 s each on 16 vCPUs (AMD EPYC, Intel Xeon)."]}